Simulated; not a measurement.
{"formula": "Hf4Co", "space_group": "I4/m", "property": "magnetic ordering temperature, exchange couplings and magnons", "method": {"name": "r²SCAN linear response, with a classical Monte Carlo", "program": "The DFT code and UppASD 6.0.2"}, "notes": ["The spins are turned slightly, with all the electrons free to relax, and the energy is mapped on E = −Σ J e·e over pairs of unit vectors, so a positive J favours parallel spins.", "The Curie–Weiss temperature is much rougher than an ordering temperature, and can have the wrong sign where couplings compete.", "A coupling's neighbours are the number of such pairs that an atom of its first site has, on average.", "The values leave out spin–orbit coupling.", "The remaining notes are on the crystal's structure and ground state.", "r²SCAN puts the magnetic metals Cr, Fe and Co too low in energy beside many of their compounds, so one that has been made can seem unstable, most of all where that element is among its competing phases.", "r²SCAN can give a metal moments that are too large, or that the real one lacks, and can choose the wrong order."], "caution": "Some of these results are doubtful; see the notes after them.", "values": {"curie_temperature_K": null, "mean_field_temperature_K": 296, "curie_weiss_temperature_K": 296, "model_keeps_the_order": true, "magnon_bandwidth_meV": 162, "mean_spins_with_what_they_induce_μB": {"Co": 1.47}, "chief_couplings": [{"pair": "Co–Co", "distance_Å": 3.21, "neighbours": 2, "J_meV": 20.2}, {"pair": "Co–Co", "distance_Å": 5.78, "neighbours": 4, "J_meV": 2.0}, {"pair": "Co–Co", "distance_Å": 5.78, "neighbours": 4, "J_meV": -1.1}, {"pair": "Co–Co", "distance_Å": 6.42, "neighbours": 2, "J_meV": 10.9}, {"pair": "Co–Co", "distance_Å": 7.35, "neighbours": 4, "J_meV": 2.6}, {"pair": "Co–Co", "distance_Å": 7.35, "neighbours": 4, "J_meV": 1.6}, {"pair": "Co–Co", "distance_Å": 8.48, "neighbours": 4, "J_meV": -0.5}, {"pair": "Co–Co", "distance_Å": 8.48, "neighbours": 4, "J_meV": 0.1}, {"pair": "Co–Co", "distance_Å": 9.75, "neighbours": 4, "J_meV": -0.5}, {"pair": "Co–Co", "distance_Å": 9.75, "neighbours": 4, "J_meV": -0.1}]}, "structure": {"cell": {"a": 7.852, "c": 3.208}, "sites": [["Hf", "8h", 0.2273, 0.4179, 0], ["Co", "2a", 0, 0, 0]], "relaxed_in": "r²SCAN", "starting_structure": "a calculated one from the Alexandria database"}, "ground_state": {"method": "r²SCAN", "program": "dft", "energy_above_hull_meV_per_atom": 71, "magnetic_order": "ferromagnetic"}, "notes_on_the_results": {"notes": ["In this calculation it is a metal.", "All of one atom's couplings add up to: Co +76.6 meV. The model fades them out between 12 and 24 Å, and each sum is of the faded ones, though the chief couplings are given whole.", "In the model this order is stable against every small turn, so no spiral, canting or other order lies lower. But the DFT code, with all the couplings that its k-mesh gives and none faded out, warned that the order is unstable. So it is doubtful that the order holds, though the model keeps it.", "In a classical Monte Carlo (UppASD) it orders at 156 K, against 296 K in mean field. In two directions or three the order has next to no stiffness against a slow twist, since its couplings are weak there, or cancel. The Monte Carlo's figure then rests on what little holds the order together, and on the shape of the sample that was simulated, so it isn't given as a value. Whether and where the real crystal orders would also depend on quantum fluctuations and on the anisotropy, which is left out.", "The magnons are from linear spin-wave theory without anisotropy, and the stiffness D of ħω = Dq² is 73 meV Å², the geometric mean of three principal values that run from 19 to 990. That is an exchange stiffness A of 0.44 pJ/m. But the long waves depend too much on distant couplings for that to be given as a value. The higher magnons would be broadened by the electrons' spin flips.", "The response is on a k-mesh of 540 points, with a smearing of 0.1 eV.", "A metal's distant couplings converge slowly. In our test on 142 metals of up to 16 atoms, by the force theorem, a k-mesh 1.5 times as fine, with the couplings faded out by 36 Å, changed the mean-field temperature by a median 1%. It changed those stiffnesses and magnon speeds that we would give as values by a median 3%, and one in ten by over 14%, and it reversed the order's stability against small turns in 9 of the metals.", "The remaining notes are on the crystal's structure and ground state.", "A distortion to a lower symmetry strains the crystal by up to 2.5% and shifts atoms by up to 0.10 Å, which is averaged out in the structure that is given."]}, "run_times": {"this_property": ["r²SCAN single point (10 atoms, 80 k-points, spin-polarised, light settings): 31 s on 4 vCPUs (Intel Xeon).", "r²SCAN single point with exchange couplings (10 atoms, 540 k-points, spin-polarised): 17 min on 16 vCPUs (Intel Xeon).", "UppASD, classical Heisenberg Monte Carlo temperature scan with the model's ground state and spin waves (2 spins and 580 couplings per cell, supercells of some thousands of spins): 4.2 min on 2 vCPUs (AMD EPYC).", "Together these used 4.6 vCPU-hours."]}}